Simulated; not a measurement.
{"formula": "CsScMo2O8", "space_group": "P-3m1", "property": "point defect", "of": {"defect": "O vacancy", "site": ["O", "6i", 0.1662, 0.8338, 0.3464]}, "method": {"name": "r²SCAN supercell at one k-point, searched from several starting structures in PBEsol, corrected for its size, and set against HSE06's band edges", "program": "VASP 6.6.1, with our DFT code for the band edges and the permittivity, and pydefect 0.10.1 for the correction", "known_error": "Seven anion vacancies' levels were 0.6 eV from measured ones on average; formation energies were 0.5 eV off for Schottky and Frenkel pairs, nearly all in halides, and a like calculation of neutral oxygen vacancies was 0.8 eV off."}, "notes": ["Charges from +2 to 0 were calculated, in a supercell of 48 atoms whose images lie 10.0 Å apart. There, at one mean-value k-point, away from Γ, VASP relaxed nine defect structures with PBEsol, and then, with r²SCAN, the best at each charge that the defect held. A relaxation stops, often at its first step in the second functional, once it is predicted to gain under 4 meV more in the first or 8 meV in the second, and that gain is counted. One that runs out of steps may have up to 50 meV left. The size correction (after Kumagai and Oba) uses a static permittivity of 5.5 to 8.4 by axis. Of two sites it is on the one that is lowest at a charge of +2, by 2.57 eV in PBEsol. Its other charges were started only there, and on another site its levels may differ.", "The remaining notes are on the crystal's structure and ground state.", "In a wide-gap oxide of Ti, V, Nb, Ta, Mo or W, the gap in r²SCAN is typically 0 to 15% below the measured edge of absorption, by our tests."], "caution": "Some of these results are doubtful; see the notes after them.", "values": {"host_band_gap_eV": 5.21, "stable_charges": [2, 1, 0], "further_charges_may_be_stable": true, "transition_levels": [{"charges": "+2/+1", "above_valence_band_eV": 2.9, "below_conduction_band_eV": 2.31}, {"charges": "+1/0", "above_valence_band_eV": 4.36, "below_conduction_band_eV": 0.85}], "formation_energy_with_fermi_level_at_valence_band_top_eV": {"+2": -4.58, "+1": -1.68, "0": 2.68}, "formation_energy_with_fermi_level_in_mid_gap_eV": 0.62, "growth_for_these_energies": {"favours_the_defect": "most", "chemical_potentials_from_elements_at_0_K_eV": {"O": -2.65}, "in_equilibrium_with": ["solid MoO₂ from the Materials Project", "solid Sc₂O₃ from the Materials Project", "solid Cs₂MoO₄ from the Materials Project"]}, "opposite_growth": {"chemical_potentials_from_elements_at_0_K_eV": {"O": -1.1}, "in_equilibrium_with": ["O₂ gas at 1000 K and 1 bar"], "adds_to_formation_energy_eV": 1.55}, "unpaired_electrons": {"+2": 0, "+1": 1, "0": 0}, "capture_of_a_carrier": {"charge_before": 1, "captures": "hole", "zero_phonon_line_eV": 2.9, "relaxation_energy_eV": 1.05, "mean_phonon_energy_meV": 79, "huang_rhys_factor": null, "classical_barrier_to_nonradiative_capture_eV": 0.81, "emission_peak_if_radiative_eV": 1.85, "emission_width_at_300_K_eV": 0.71}}, "structure": {"cell": {"a": 5.837, "c": 8.083}, "sites": [["Cs", "1a", 0, 0, 0], ["Sc", "1b", 0, 0, 0.5], ["Mo", "2d", "1/3", "2/3", 0.2777], ["O", "2d", "1/3", "2/3", 0.0646], ["O", "6i", 0.1662, 0.8338, 0.3464]], "relaxed_in": "r²SCAN", "starting_structure": "a calculated one from the Materials Cloud three-dimensional crystals database, as copied in the data set Massive Atomic Diversity"}, "ground_state": {"method": "r²SCAN", "program": "our DFT code", "energy_above_hull_meV_per_atom": 0, "magnetic_order": "none"}, "notes_on_the_results": {"notes": ["Aligned by the mean electrostatic potential, HSE06's valence-band top lies 0.69 eV below r²SCAN's, and its conduction-band bottom 0.39 eV above r²SCAN's, whose gap is 4.13 eV with the supercell's settings. Unless it is said below, a deep level stays put while those edges move, so its depth changes by that edge's shift.", "At a charge of +2, one O atom nearby moves 1.8 Å, to lie between two empty sites, and then has 1 Mo at 1.69 Å, while 2 other O atoms move 1.1 Å towards the site. At a charge of +1, with one unpaired electron and 80% of the atoms' spin on one Mo, one O atom nearby moves 2.7 Å, into the empty site (so that the vacancy is then on that atom's site), and then has 1 Mo at 1.81 Å and 1 Sc at 2.11 Å. At a charge of 0, its nearest Mo (at first 1.78 Å away) moves about 0.2 Å inwards, and its nearest Sc (at first 2.09 Å away) moves about 0.1 Å inwards.", "At a charge of +1 the defect can capture a hole from the valence-band top, which frees 2.90 eV. The atoms then move, by 7.0 amu^½ Å in mass-weighted distance, and give 1.05 eV to phonons, so the emission peaks at 1.85 eV. Of that relaxation, 0.35 eV is the correction for the cell's size, mostly for the ions' polarisation beyond it. The motion and its forces are only those within the cell. By the forces that set off that motion, the phonons' mean energy is 79 meV, and so the Huang–Rhys factor is 13. That makes the band 0.68 eV wide at half its height in the cold, and 0.71 eV at 300 K. The two states' parabolas cross 0.81 eV up, which is the classical barrier to capture without light. Any error in HSE06's gap passes into these energies. Stiff modes rule the phonons' mean energy, and far softer ones the atoms' motion, so that Huang–Rhys factor can't be trusted. The hole is taken from its band's edge, though by this method it first traps itself in this crystal, by 0.67 eV, which would lower the zero-phonon line by as much. In our tests in GaN, this method's emission peaks were 0.15 to 0.9 eV too low.", "No run was made at a negative charge, since the search stops where PBEsol shows no level of the defect's own for more electrons, so such a state isn't ruled out.", "O₂ is taken as no richer than at 1000 K and 1 bar, and all else is at 0 K. With the Fermi level less than 2.29 eV above the valence-band top its energy is below zero, so it would form until it had pushed the Fermi level back.", "At a charge of +1 the vacancy has moved from the site that is named to a neighbouring one, which may be of another kind. Only the nearest neighbours are listed, so longer bonds may be left out. In such a compound of Mo, HSE06's gap may be too wide as well as too narrow, and the levels' depths err with it. The edges' error also passes into the formation energies of charged states, and of those with a shallow or localised carrier."]}, "run_times": {"this_property": ["Our DFT code, r²SCAN single point (12 atoms, 48 k-points): 6 s on 4 vCPUs (AMD EPYC).", "Our DFT code, HSE06 single point (12 atoms, 36 k-points): 18 s on 16 vCPUs (AMD EPYC).", "Our DFT code, r²SCAN single point with band energies (12 atoms, 100 k-points, bands at 4 k-points): 7 s on 4 vCPUs (AMD EPYC).", "Our DFT code, r²SCAN DFPT Γ-point phonons, permittivity and Born charges with their ground state (12 atoms, 48 k-points, further k-points of its own for the field's response): 25 s on 16 vCPUs (AMD EPYC).", "pydefect, finite-size charge corrections, 9 runs: 2 to 7 s each on 4 vCPUs, summing to 38 s.", "Its runs, timed or not, include those on the perfect crystal, and any on an element, but not those behind its hull of competing phases."]}}